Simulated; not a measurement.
{"reaction": "TaO(OiPr)3 → TaO(OiPr)2 + OiPr", "what": "Loss of OiPr from triisopropoxooxotantalum as a radical, in the gas", "ligands": {"OiPr": "isopropoxo"}, "about": "Each species is calculated as one uncharged molecule in vacuum, in its lowest form found, whatever its form in a real solid, liquid or vapour. Molecules are chosen to fill series, and some have never been made.", "series": ["Loss of OiPr from MO(OiPr)3 as a radical, in the gas", "Loss of X from Ta(O)X3 as a radical, in the gas", "Loss of OiPr from Ta(OiPr)3Z (Z doubly bound) as a radical, in the gas"], "method": {"program": "The DFT code, in Gaussian basis sets, with all electrons and scalar relativity (X2C).", "structures": "Shapes, conformers and spins were searched with the learned potential OrbMol-v2. The lowest few of each spin were then relaxed in PBE0-D3(BJ), which also gave the harmonic vibrations. That used x2c-TZVPPall on C and H, and the energies' basis on other atoms.", "energies": "Single points on those structures, each with a search for lower electronic states, in x2c-TZVPPall (quadruple zeta from K on) with added diffuse functions, and with no counterpoise correction. Open shells are unrestricted, and so is a singlet where that lowers it. Each species has the spin that is lowest in ωB97M-V, which is the main method. ωB97M(2) is a double hybrid. Its second-order term can fail badly for a partly filled d shell, above all in the first row.", "CCSD(T)": "On restricted Hartree–Fock orbitals, in x2c-TZVPPall, plus MP2's change on going to x2c-QZVPPall with added diffuse functions. Hf to Hg instead have cc-pwCVTZ-PP and cc-pwCVQZ-PP, with core potentials. The valence is correlated, with any shells just under it, and the rest is frozen. It isn't extrapolated to a complete basis.", "thermal_terms": "An ideal gas at 1 bar, of rigid rotors with PBE0-D3(BJ)'s unscaled harmonic vibrations. The entropy of modes under about 100 cm⁻¹ is damped by Grimme's formula. Only one conformer counts, so entropies and free energies of floppy molecules are rough. All the methods share these terms, and the spin–orbit shift.", "charges_and_bond_orders": "Intrinsic charges and spin populations come from the DFT code's own form of intrinsic atomic orbitals, and bond orders are Wiberg–Mayer indices in similar orbitals.", "spin_orbit_coupling": "Its shift is that of self-consistent two-component PBE0, in a triple-zeta basis with spin–orbit core potentials on heavy atoms. A light degenerate radical has its first-order lowering instead, and a free F, Cl or Br atom has its hydride's shift plus that lowering (an atom's from the DFT code's built-in PBE atom)."}, "check_against_measurements": "This reaction counts as unchecked, as the check had too few cases like it. On 30 measured transition metals' bond enthalpies (nearly all to F, Cl or methyl, and none of them to Zr or Hf), ωB97M-V is off by a mean of 18 kJ/mol (4.8%), and passes the marks that were set beforehand.", "check_of_the_search": "Of 139 random reactions that were searched again, with 2.5 times the effort and other random starts, 0 of 263 species and 2 of 32 saddles came out over 4 kJ/mol lower. The largest fall in a barrier was 41 kJ/mol (13%). The reaction enthalpies moved by a mean of 0.1 kJ/mol (0.04%). That leaves out 1 whose repeat hadn't ended.", "products_less_reactants": {"enthalpy_at_298_K_kJ_per_mol": {"ωB97M-V": 488.7, "PBE0-D3(BJ)": 474.8, "r²SCAN-D4": 474.7, "ωB97M(2)": 494.8, "CCSD(T)": 500.2}, "agreement": "The 5 values agree on its sign. They span 26 kJ/mol, or 5% of ωB97M-V's.", "its_parts_kJ_per_mol": {"ωB97M-V electronic energy": 499.9, "spin–orbit shift": -0.5, "PBE0-D3(BJ) zero-point energy": -11.8, "heating to 298 K": 1.2}, "PBE0-D3(BJ)_entropy_at_298_K_J_per_mol_K": 216, "ωB97M-V_Gibbs_energy_at_1_bar_kJ_per_mol": {"298 K": 424, "500 K": 379, "700 K": 333}, "D3(BJ)_dispersion's_part_of_PBE0's_value_kJ_per_mol": 19.7}, "the_broken_bond_in_PBE0-D3(BJ)": {"ligand": "OiPr", "distances_Å": {"Ta–O": 1.889}, "bond_order": 0.95, "relaxed_force_constant_N_per_m": 407, "ligand's_intrinsic_charge_e": -0.35, "ligand's_Bader_charge_e": -0.6, "electronic_energy_to_part_the_unrelaxed_fragments_kJ_per_mol": 506, "their_relaxation_afterwards_kJ_per_mol": {"the rest": -14, "the ligand": -6}}, "ceilings_on_the_rate": {"method": "A rough ceiling, as no path was searched: the equilibrium constant, times the rate at which the two products would rejoin if every collision of hard spheres 5 Å across did so, and at most kT/h. A barrier to rejoining, a change of spin or the need to line up makes the real rate lower, perhaps by powers of ten. It's the forward rate alone, in the high-pressure limit, so a small molecule at a reactor's pressure can be far slower, and a surface far faster. The rates aren't checked against measurements, and an error of 10 kJ/mol changes one 8-fold at 300 °C. The methods share their entropies, whose error can be tenfold too, and isn't in the spread.", "200 °C": {"log10_of_the_rate_per_s": {"ωB97M-V": -32.7, "PBE0-D3(BJ)": -31.2, "r²SCAN-D4": -31.2, "ωB97M(2)": -33.4, "CCSD(T)": -34.0}, "spread_across_methods_in_powers_of_ten": 2.8, "in_ωB97M-V": {"set_by": "the products' parting", "ΔH_kJ_per_mol": 487, "log10_of_the_prefactor_of_exp(−ΔH/RT)_per_s": 21.0}}, "300 °C": {"log10_of_the_rate_per_s": {"ωB97M-V": -23.3, "PBE0-D3(BJ)": -22.0, "r²SCAN-D4": -22.0, "ωB97M(2)": -23.8, "CCSD(T)": -24.3}, "spread_across_methods_in_powers_of_ten": 2.3, "in_ωB97M-V": {"set_by": "the products' parting", "ΔH_kJ_per_mol": 486, "log10_of_the_prefactor_of_exp(−ΔH/RT)_per_s": 21.0}}, "400 °C": {"log10_of_the_rate_per_s": {"ωB97M-V": -16.7, "PBE0-D3(BJ)": -15.6, "r²SCAN-D4": -15.6, "ωB97M(2)": -17.1, "CCSD(T)": -17.5}, "spread_across_methods_in_powers_of_ten": 2.0, "in_ωB97M-V": {"set_by": "the products' parting", "ΔH_kJ_per_mol": 485, "log10_of_the_prefactor_of_exp(−ΔH/RT)_per_s": 21.0}}}, "species": [{"species": "TaO(OiPr)3", "name": "triisopropoxooxotantalum", "formula": "C9H21O4Ta", "spin": "singlet", "starts_relaxed": {"by the learned potential": 52, "by DFT, until clearly higher": 2}, "in_PBE0-D3(BJ)": {"bonds_to_the_centre": [{"ligand": "O", "count": 1, "distances_Å": {"Ta–O": 1.727}, "bond_order": 1.86, "relaxed_force_constant_N_per_m": 815, "ligand's_intrinsic_charge_e": -0.7}, {"ligand": "OiPr", "count": 3, "distances_Å": {"Ta–O": 1.889}, "bond_order": 0.95, "relaxed_force_constant_N_per_m": 407, "ligand's_intrinsic_charge_e": -0.35}], "angles_degrees": {"O–Ta–O": [109, 110]}, "centre's_charge_e": {"intrinsic": 1.74, "Bader": 2.84}, "dipole_moment_D": 0.64, "highest_filled_level_eV": -7.97, "orbital_gap_eV": 7.73, "zero_point_energy_kJ_per_mol": 782.4, "entropy_at_298_K_J_per_mol_K": 595, "strongest_harmonic_infrared_bands_[cm⁻¹,km/mol]": [[557, 201], [1021, 500], [1164, 873], [3129, 137], [3133, 133]], "atoms_Å": "Ta 0.000 0.000 0.000; O -0.462 -1.296 -1.044; C -3.251 -0.862 1.407; C -1.970 -0.947 2.210; C -1.468 -2.371 2.344; O -0.972 -0.138 1.614; H -4.048 -1.429 1.891; H -3.094 -1.274 0.407; H -3.575 0.176 1.312; H -2.141 -0.529 3.208; H -0.539 -2.398 2.914; H -1.286 -2.797 1.354; H -2.205 -2.992 2.856; C 3.202 -0.857 -1.501; C 2.967 -0.926 -0.006; C 2.754 -2.345 0.479; O 1.853 -0.124 0.345; H 4.096 -1.419 -1.776; H 3.333 0.178 -1.821; H 2.349 -1.285 -2.034; H 3.827 -0.491 0.515; H 2.572 -2.360 1.555; H 1.894 -2.789 -0.029; H 3.632 -2.959 0.270; C -2.353 1.635 -2.243; C -0.926 2.116 -2.078; C -0.038 1.690 -3.229; O -0.393 1.637 -0.856; H -2.375 0.545 -2.313; H -2.963 1.944 -1.392; H -2.796 2.048 -3.151; H -0.919 3.209 -2.002; H 0.985 2.034 -3.072; H -0.401 2.107 -4.171; H -0.034 0.600 -3.315"}}, {"species": "TaO(OiPr)2", "name": "diisopropoxooxotantalum", "formula": "C6H14O3Ta", "spin": "doublet", "⟨S²⟩_in_ωB97M-V": 0.753, "starts_relaxed": {"by the learned potential": 36, "by DFT, until clearly higher": 3}, "in_PBE0-D3(BJ)": {"bonds_to_the_centre": [{"ligand": "O", "count": 1, "distances_Å": {"Ta–O": 1.721}, "bond_order": 1.92, "relaxed_force_constant_N_per_m": 824, "ligand's_intrinsic_charge_e": -0.68}, {"ligand": "OiPr", "count": 2, "distances_Å": {"Ta–O": 1.881}, "bond_order": 0.99, "relaxed_force_constant_N_per_m": 417, "ligand's_intrinsic_charge_e": -0.34}], "angles_degrees": {"O–Ta–O": [115, 116, 123]}, "centre's_charge_e": {"intrinsic": 1.36, "Bader": 2.27}, "centre's_intrinsic_spin_population": 1.06, "dipole_moment_D": 2.68, "highest_filled_level_eV": -5.69, "orbital_gap_eV": 3.68, "zero_point_energy_kJ_per_mol": 522.6, "entropy_at_298_K_J_per_mol_K": 511, "strongest_harmonic_infrared_bands_[cm⁻¹,km/mol]": [[982, 148], [1033, 287], [1168, 559], [1192, 84], [3136, 105]], "atoms_Å": "Ta 0.000 0.000 0.000; O 1.593 0.245 -0.603; C -0.688 2.615 -2.449; C -1.541 2.494 -1.204; C -1.322 3.638 -0.236; O -1.276 1.270 -0.544; H -0.875 1.782 -3.128; H 0.372 2.610 -2.184; H -0.910 3.545 -2.975; H -2.599 2.464 -1.489; H -1.594 4.587 -0.700; H -1.927 3.505 0.661; H -0.270 3.687 0.056; C 1.863 -2.114 2.306; C 0.565 -1.474 2.748; C 0.774 -0.397 3.792; O -0.114 -0.918 1.638; H 2.523 -1.365 1.861; H 1.677 -2.891 1.563; H 2.375 -2.568 3.156; H -0.100 -2.243 3.158; H 1.229 -0.819 4.690; H 1.438 0.379 3.404; H -0.175 0.063 4.068"}}, {"species": "OiPr", "name": "isopropoxyl radical", "formula": "C3H7O", "smiles": "CC(C)[O]", "spin": "doublet", "⟨S²⟩_in_ωB97M-V": 0.754}], "run_times": ["search over shapes, conformers and spins, with the learned potential OrbMol-v2, 3 runs (11 to 35 atoms): 14 to 684 s each on 4 vCPUs (AMD EPYC).", "PBE0-D3(BJ) relaxations and vibrations, in the DFT code, 2 runs (24 to 35 atoms): 750 to 977 s each on 16 vCPUs (AMD EPYC).", "single points in four functionals, with PBE0's charges and bond orders, in the DFT code, 2 runs (24 to 35 atoms): 263 to 284 s each on 16 vCPUs (AMD EPYC).", "PBE0-D3(BJ) relaxations and vibrations, in the DFT code (11 atoms): 35 s on 4 vCPUs (AMD EPYC).", "single points in four functionals, with PBE0's charges and bond orders, in the DFT code (11 atoms): 49 s on 4 vCPUs (AMD EPYC).", "PBE0 single points without and with spin–orbit coupling, in the DFT code (35 atoms): 38 s on 16 vCPUs (AMD EPYC).", "CCSD(T) in a triple-zeta basis, and MP2 in a quadruple-zeta one, in the DFT code, 2 runs (24 to 35 atoms): 85 to 92 s each on one H200.", "PBE0 single points without and with spin–orbit coupling, in the DFT code (24 atoms): 154 s on 8 vCPUs (AMD EPYC).", "PBE0 single points without and with spin–orbit coupling, in the DFT code (11 atoms): 33 s on 4 vCPUs (AMD EPYC).", "CCSD(T) in a triple-zeta basis, and MP2 in a quadruple-zeta one, in the DFT code (11 atoms): 95 s on 8 vCPUs (AMD EPYC).", "PBE0-D3(BJ) single points of the two unrelaxed fragments, in the DFT code (24 atoms): 27 s on 16 vCPUs (AMD EPYC)."]}